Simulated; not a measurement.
{"fragment": "SiCl4", "formula": "SiCl4", "covered_by": "CO*, 6 in the cell, or 6.2 a nm²", "face": "CsCl-type RuSi(110)", "about": "Part of a network of reactions for the thermal atomic layer deposition of RuSi on itself. The slab was cut from the crystal at rev-vdW-DF2's lattice (a = 2.931 Å), and is 6.3 Å thick, with its lowest 50% of atoms held and Ru and Si outermost. In rev-vdW-DF2 it had the lowest surface energy of 8 endings of 5 low-index faces that aren't polar, each in its smallest cell, at chemical potentials midway between those of the film's equilibria with its two neighbouring solids. In rev-vdW-DF2's tests of this slab with Cl, CO and an adatom, a finer k-mesh than the energies' moved an energy of adsorption by up to 0.03 eV (1.5%), a wider cell (where the site was the same) by 0.02 eV (1.1%), and more held layers by 0.04 eV (2.2%), where the percentages are of those energies' mean size. The film is taken to be this form of the crystal, though it may grow in another, or be amorphous.", "method": "Plane-wave PAW DFT in our DFT code. rev-vdW-DF2 made the structures and vibrations, from starts that learned potentials proposed, and r²SCAN+rVV10, optB88-vdW and RPBE are single points on those structures. optB88-vdW is close kin to rev-vdW-DF2, so their agreement shows little. RPBE has no dispersion, so it binds large fragments too weakly, to the slab and to each other. A star marks what is adsorbed. Energies are electronic, with no zero-point energy unless they say so. PET-MAD ran with D3 dispersion. The slab is Ru32Si32, with its lowest 32 atoms held, in a cell of 0.97 nm² by 25 Å, with a dipole correction. Its k-mesh is 2×2 shifted for structures and 3×3 for energies, which are extrapolated from a Gaussian smearing of 0.2 eV. Each energy had a search for lower electronic states. rev-vdW-DF2's also tested for a magnet, and the other methods have spin only where it found one. In a bond or a structure the slab's atoms are marked (s) and the layer's (l), and z is from the slab's highest atom under the layer alone. Atoms count as bonded within 1.22 times the sum of their covalent radii plus 0.1 Å, and hollows of different stacking aren't told apart. Wavenumbers are with the slab held still, so by the reduced mass the stretch of a bond to one of its atoms is too low, by up to about half where that atom is much the lighter. The layer is held still too, so the stretch of a heavy atom's bond to one of its light atoms can be several times too low. The layer's copies are spectators, and whatever the equation names is added to them. Every structure has that same count, which stay whole on the slab but are arranged anew, and its energy is taken against the layer alone, as its own search arranged it, which needn't be the lowest way. What is added can squeeze the spectators into the rest of a small cell, which can cost more than on a wide face at this coverage. Only a metal atom that is added, bare or in a complex, may bond to spectators, and not if one of its ligands is their like. Any other bond to one counts as another species, and so as another step. Whether such a layer would form, or last at a process's temperature, isn't tested here.", "the_layer_alone_in_rev-vdW-DF2": {"copies_by_their_bonds": {"C to 1 Ru": 6}}, "known_errors": ["Against 9 binding energies of H, O and small molecules on Ru, Rh and Ir, derived from measurements, the mean absolute error was 0.33 eV (29% of the mean size) in rev-vdW-DF2, 0.49 (43%) in r²SCAN+rVV10, 0.33 (29%) in optB88-vdW and 0.29 (25%) in RPBE. In rev-vdW-DF2, all of them were too strong. RPBE's error is mostly that of NH₃ and two alkanes, which it binds too weakly or not at all. In rev-vdW-DF2, 7 differences between them of over 0.2 eV (0.61 on average) were 25% off, and 100% had the right sign. So rev-vdW-DF2 missed our pass mark (0.2 eV and 25%, with differences under 50% off and 85% right in sign). Trends between faces are barely tested. No measured case had a halogen, a precursor or a large ligand, or was on Mo or a compound.", "That check is of clean faces. Among spectators only two values were checked, water's binding among O on Ru and CO's barrier to burning among O on Rh (with 0.44 of a layer, against the measured 0.5), and the mean absolute error was 0.18 eV (20% of the mean size) in rev-vdW-DF2, 0.33 (37%) in r²SCAN+rVV10, 0.18 (21%) in optB88-vdW and 0.27 (30%) in RPBE. These are too few for a pass.", "A lower arrangement may exist. A fragment that is no step's reactant has seldom had such a start.", "Of 161 random states and tops on covered faces, a search twice as long from another seed found one lower by over 0.1 eV for 29 (18%), by 1.12 eV at most, and only a higher one for 25. It found one for 1 of the 2 that had none.", "In 14 random cases with no spin in the narrower cells, VASP's r²SCAN+rVV10 gave the saddles' heights over their two ends within 0.008 eV of this program's on average (1.0% of their mean size), and 0.04 eV at worst."], "search": "The learned potential PET-MAD relaxed 56 starts, and then 32 changes to the lowest. The starts brought the free molecule down onto the layer or into a hole in it, or took its poses from the clean face, so a lower form may lie behind a barrier. Another learned potential relaxed the lowest again. DFT relaxed 5 of the proposed structures.", "reaction": "SiCl4(g) → SiCl4*", "its_energy_eV": {"covered": {"rev-vdW-DF2": -0.44, "r²SCAN+rVV10": -0.62, "optB88-vdW": -0.62, "RPBE": 0.61, "range": "1.23 eV, 215% of their mean size (0.18 eV without RPBE)", "signs": "differ, but only by RPBE's"}, "clean": {"rev-vdW-DF2": -0.42, "r²SCAN+rVV10": -0.52, "optB88-vdW": -0.51, "RPBE": 0.4}}, "rise_from_the_clean_face_eV": {"rev-vdW-DF2": -0.02, "r²SCAN+rVV10": -0.1, "optB88-vdW": -0.11, "RPBE": 0.21, "range": "0.32 eV, 291% of their mean size (0.09 eV without RPBE)", "signs": "differ, but only by RPBE's"}, "in_rev-vdW-DF2": {"bonded": "it lies clear of the slab", "bonded_on_the_clean_face": "no bond to the slab", "bonds_to_the_slab_Å": "none, and the nearest contact is 3.85 Å", "own_bonds_Å": {"Cl1–Si2": 2.04, "Si2–Cl3": 2.03, "Si2–Cl4": 2.04, "Si2–Cl5": 2.04}, "bader_charge_e": 0.0, "bader_charges_e": {"Cl1": -0.72, "Si2": 2.87, "Cl3": -0.71, "Cl4": -0.72, "Cl5": -0.72}, "work_function_eV": {"the_layer_alone": 5.67, "with_it": 5.46}, "wavenumbers_cm-1": "19 24 27 31 35 53 138 142 205 209 210 398 577 582 601", "to_the_nearest_spectators_Å": ["Cl4–O(l) 3.15", "Cl1–O(l) 3.27", "Cl1–O(l) 3.28"], "structure_Å": "Cl1 0.00 0.00 3.84; Si2 0.36 -1.91 4.43; Cl3 0.42 -2.00 6.46; Cl4 -1.12 -3.11 3.73; Cl5 2.15 -2.55 3.69; O(l) -2.13 -6.02 3.06; O(l) 3.07 0.81 3.04; O(l) -2.70 1.62 2.94"}, "run_times": ["a search for a fragment's layers with the learned potential PET-MAD (92 atoms): 1,372 s on 16 vCPUs (AMD EPYC).", "anneals by molecular dynamics, and relaxations with a learned potential, and not DFT (76 atoms): 104 s on one shared H100.", "relaxations with a learned potential, and not DFT, 2 runs (76 to 81 atoms): 1 s each on one shared H100.", "rev-vdW-DF2 relaxation of a slab in our DFT code, 10 runs (76 to 81 atoms): 76 to 394 s each on 16 vCPUs (AMD EPYC, Intel Xeon).", "rev-vdW-DF2 single point on a slab in our DFT code, with a search for lower electronic states, 4 runs (76 to 81 atoms): 21 to 244 s each on 16 vCPUs (AMD EPYC).", "a search for a fragment's poses with the learned potential PET-MAD (69 atoms): 514 s on 16 vCPUs (AMD EPYC).", "a search for a fragment's poses among spectators with the learned potential PET-MAD (81 atoms): 380 s on 16 vCPUs (Intel Xeon).", "r²SCAN+rVV10 single point on a slab in our DFT code, with a search for lower electronic states, 2 runs (76 to 81 atoms): 108 to 148 s each on 16 vCPUs (AMD EPYC).", "optB88-vdW single point on a slab in our DFT code, with a search for lower electronic states, 2 runs (76 to 81 atoms): 35 to 49 s each on 16 vCPUs (AMD EPYC, Intel Xeon).", "RPBE single point on a slab in our DFT code, with a search for lower electronic states, 2 runs (76 to 81 atoms): 31 to 74 s each on 16 vCPUs (AMD EPYC, Intel Xeon).", "rev-vdW-DF2 force constants of an adsorbate by finite differences in our DFT code (81 atoms): 267 s on 16 vCPUs (AMD EPYC)."]}